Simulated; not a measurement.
{"formula": "Ga3AlP4", "space_group": "P-43m", "property": "a dopant's or impurity's charge states, levels and formation energy", "of": {"defect": "Sb on P's site"}, "series": ["Guests on P's site in Ga3AlP4 (P-43m)", "Sb on P's site in different crystals"], "results": {"r²SCAN": {"method": {"name": "r²SCAN supercell at one k-point, searched from several starting structures in PBEsol, corrected for its size, and set against HSE06's band edges, with the energies of the states that are stable or nearly so from a larger supercell of 96 atoms", "program": "VASP 6.6.1 for the supercells and the alignment of the band edges, and our DFT code for the host's permittivities, gap in HSE06 and competing phases, with our own scripts for the search, the relaxations and the size correction", "known_error": "As it's run here, against 16 measured levels of s and p elements on a site (12 in Si or Ge), this method was 0.09 eV off on average, or 7% of the gap (34% at worst), where guessing mid-gap is 31% off. That passed our mark. It gave no value for 2 more. The tests of the method as it's run here weren't blind: the calculation, and our rules for which values count, were refined after results on those cases had been seen, though nothing was fitted to them. Formation energies were checked only for 8 interstitial 3d metals in Si, and were 0.43 eV (16%) from measured ones on average, and mostly too low.", "formation_energies": "They are VASP's, all shifted by under 0.01 eV, which is our DFT code's difference from it on single points at a charge of 0, each with its own elements. That is because VASP's PAW files here are lighter."}, "values": {"host_band_gap_in_HSE06_eV": 2.29, "stable_charges": [0], "transition_levels": [], "formation_energy_with_fermi_level_at_valence_band_top_eV": {"0": 0.64}, "formation_energy_with_fermi_level_in_mid_gap_eV": 0.64, "growth_for_these_energies": {"favours_the_defect": "most", "chemical_potentials_from_elements_at_0_K_eV": {"Sb": 0.0, "P": -0.58}, "in_equilibrium_with": ["solid GaSb from the Materials Project", "solid GaP from the Materials Project"]}}, "bader_charges": {"method": "Bader's partition of r²SCAN's density in our DFT code, on VASP's structures and spins, in units of e. They are usually much smaller than formal charges.", "by_the_cell's_charge": {"0": {"guest": -0.81, "atom_that_it_replaces": -1.24, "nearest_neighbours": [{"element": "Ga", "count": 3, "mean_charge": 0.79, "in_the_perfect_crystal": 0.92}, {"element": "Al", "count": 1, "mean_charge": 2.16, "in_the_perfect_crystal": 2.21}]}}}, "second_code": {"method": "Our DFT code repeated the stable states in r²SCAN as single points on VASP's structures and spins, with its own PAW files and its own energies of the elements. It then searched each for a lower electronic state, with the spin free and the atoms held. The structures, the band edges, any change in a larger supercell and any hydrogen-like estimate are taken from the first calculation, so those aren't checked.", "formation_energy_from_the_elements_in_mid_gap": {"VASP_eV": 1.22, "dft_eV": 1.21, "difference_as_percent": -0.3}, "search_by_charge": {"0": "It found no state more than 0.05 eV lower."}}}, "HSE06": {"method": {"name": "HSE06 supercell at one k-point, with the atoms relaxed from where r²SCAN left them after a search in PBEsol, and corrected for its size, with r²SCAN's changes of energy in a larger supercell of 96 atoms", "program": "Our DFT code, after the semilocal runs in VASP 6.6.1, with our own scripts for the search, the relaxations and the size correction", "known_error": "As it's run here, against 18 measured levels of s and p elements on a site (13 in Si or Ge), this method was 0.08 eV off on average, or 9% of the gap (36% at worst), and mostly too high, where guessing mid-gap is 32% off. That passed our mark. The tests of the method as it's run here weren't blind: the calculation, and our rules for which values count, were refined after results on those cases had been seen, though nothing was fitted to them."}, "values": {"host_band_gap_eV": 2.29, "stable_charges": [0], "transition_levels": []}, "second_code": {"method": "For a random sample, VASP repeated this study in HSE06 with its own PAW files, from the same structures of r²SCAN's, which it relaxed. It shares the host's gap, the step from the supercell's k-point to the valence-band top, the permittivity and r²SCAN's changes in a larger supercell. It tried only the spins that r²SCAN had, and made no search for a lower state.", "formation_energy_from_the_elements_in_mid_gap": {"dft_eV": 1.2, "VASP_eV": 1.08, "difference_as_percent": -9.6}, "result": "Neither code has a settled deep level."}}, "DD-RSH-CAM": {"method": {"name": "DD-RSH-CAM supercell at one k-point, with the atoms relaxed from where r²SCAN left them after a search in PBEsol, and corrected for its size, with r²SCAN's changes of energy in a larger supercell of 96 atoms", "program": "Our DFT code, after the semilocal runs in VASP 6.6.1, with our own scripts for the search, the relaxations and the size correction", "known_error": "As it's run here, against 16 measured levels of s and p elements on a site (13 in Si or Ge), this method was 0.10 eV off on average, or 10% of the gap (42% at worst), and mostly too high, where guessing mid-gap is 31% off. That passed our mark. It gave no value for 2 more. The tests of the method as it's run here weren't blind: the calculation, and our rules for which values count, were refined after results on those cases had been seen, though nothing was fitted to them."}, "values": {"host_band_gap_eV": 2.37, "stable_charges": [0], "transition_levels": []}, "second_code": {"method": "For a random sample, VASP repeated this study in DD-RSH-CAM with its own PAW files, from the same structures of r²SCAN's, which it relaxed. It shares the host's gap, the step from the supercell's k-point to the valence-band top, the permittivity and r²SCAN's changes in a larger supercell. It tried only the spins that r²SCAN had, and made no search for a lower state."}}}, "formation_energy_from_the_elements_in_mid_gap": {"about": "The guest comes from its element at 0 K, and any atom that it replaces returns to its own, so no compound limits their chemical potentials. The Fermi level is in the middle of HSE06's gap, and each method has its own lowest charge there. The elements have r²SCAN's structures and magnetic orders in each method, but for weak moments and moves worth under 0.05 eV, and any change that r²SCAN found in a larger supercell is added in each. Unless it's noted otherwise, the r²SCAN and rev-vdW-DF2 values are VASP's, shifted by our DFT code's difference from it on single points in r²SCAN. The HSE06 value comes from the same code and supercells as its levels, with no dispersion forces. The rev-vdW-DF2 value comes from single points in VASP on r²SCAN's structures and spins, at each charge within 0.5 eV of the lowest in r²SCAN. HSE06's and rev-vdW-DF2's formation energies haven't been checked against measurements.", "r²SCAN": {"program": "VASP, shifted towards our DFT code", "charge": 0, "energy_eV": 1.21}, "HSE06": {"program": "our DFT code", "charge": 0, "energy_eV": 1.2, "by_charge_with_fermi_level_at_valence_band_top_eV": {"0": 1.2}}, "rev-vdW-DF2": {"program": "VASP, shifted towards our DFT code", "charge": 0, "energy_eV": 1.27}, "agreement": {"on_the_sign": "they agree", "spread_eV": 0.07, "spread_as_percent_of_the_mean_size": 6}}, "explaining_quantities": {"about": "These are for the first supercell, and the charges that came out stable, except those whose energy is only an estimate. Each functional relaxes from the last one's structure, and stops once it's predicted to gain under 8 meV more (16 in r²SCAN, after its first step), so distances may be a few hundredths of an Å off its own minimum, or still the last one's. One k-point can split bonds that should be equal, by as much as 6% for a soft centre in a narrow gap, and so a splitting of that size doesn't show a real distortion. A guest's move off its site may be false too. Orbitals are Kohn–Sham ones at the supercell's one k-point, which misses the band edges, and count from that functional's own valence-band top with no correction for the cell's charge, so they aren't transition levels. The nearest atoms needn't all be bonded.", "host_band_edges_on_r²SCAN's_structure_with_the_mean_potentials_aligned": {"r²SCAN": {"valence_band_top_eV": 0.0, "conduction_band_bottom_eV": 1.89}, "HSE06": {"valence_band_top_eV": -0.26, "conduction_band_bottom_eV": 2.03}}, "host_static_permittivity_in_r²SCAN_principal_values": [10.9, 10.9, 10.9], "r²SCAN": {"moments_and_shares": "within VASP's atomic spheres", "nearest_atoms_of_the_replaced_atom_Å": {"Ga": [2.36, 2.36, 2.36], "Al": [2.36]}, "by_charge": {"0": {"no_atom_moved_in_this_functional": true, "nearest_atoms_Å": {"Ga": [2.55, 2.55, 2.55], "Al": [2.58]}, "guest_off_its_site_Å": 0.0, "largest_move_of_a_host_atom_Å": 0.22, "the_cell's_moment_μB": 0, "highest_filled_orbital": {"eV": -0.44, "percent_on_the_guest": 16}, "lowest_empty_orbital": {"eV": 2.08, "percent_on_the_guest": 2}}}}, "HSE06": {"moments_and_shares": "Hirshfeld's and Voronoi's, in our DFT code", "nearest_atoms_of_the_replaced_atom_Å": {"Ga": [2.36, 2.36, 2.36], "Al": [2.36]}, "by_charge": {"0": {"no_atom_moved_in_this_functional": true, "nearest_atoms_Å": {"Ga": [2.55, 2.55, 2.55], "Al": [2.58]}, "guest_off_its_site_Å": 0.0, "largest_move_of_a_host_atom_Å": 0.22, "the_cell's_moment_μB": 0, "highest_filled_orbital": {"eV": -0.46, "percent_on_the_guest": 16}, "lowest_empty_orbital": {"eV": 2.5, "percent_on_the_guest": 2}}}}, "DD-RSH-CAM": {"moments_and_shares": "Hirshfeld's and Voronoi's, in our DFT code", "nearest_atoms_of_the_replaced_atom_Å": {"Al": [2.35], "Ga": [2.37, 2.37, 2.37]}, "by_charge": {"0": {"no_atom_moved_in_this_functional": true, "nearest_atoms_Å": {"Ga": [2.56, 2.56, 2.56], "Al": [2.57]}, "guest_off_its_site_Å": 0.0, "largest_move_of_a_host_atom_Å": 0.22, "the_cell's_moment_μB": 0, "highest_filled_orbital": {"eV": -0.45, "percent_on_the_guest": 16}, "lowest_empty_orbital": {"eV": 2.61, "percent_on_the_guest": 2}}}}}, "structure": {"host": {"relaxed_in": "r²SCAN", "relaxed_by": "our DFT code", "cell": {"a": 5.459}, "sites": [["Ga", "3c", 0, 0.5, 0.5], ["Al", "1a", 0, 0, 0], ["P", "4e", 0.25, 0.25, 0.25]], "starting_structure": "an ordered model of a disordered alloy, made by putting other elements into a structure from the Materials Project or the Crystallography Open Database and relaxing it with the learned potential PET-OMat"}, "defect_in_r²SCAN": {"supercell_vectors_Å": [[-5.459, -5.459, 5.459], [-5.459, 5.459, 5.459], [-5.459, 0.0, -10.919]], "the_16_nearest_atoms_from_the_guest_by_charge_Å": {"0": [["Ga", -1.46, 1.48, 1.48], ["Ga", 1.47, 1.49, -1.46], ["Ga", 1.47, -1.47, 1.48], ["Al", -1.49, -1.49, -1.49], ["P", 2.76, 0.0, -2.74], ["P", -2.76, 0.0, 2.75], ["P", 2.76, -2.77, 0.01], ["P", -2.77, 0.01, -2.77], ["P", -2.76, 2.77, 0.01], ["P", -2.77, -2.77, 0.0], ["P", 0.01, -2.77, -2.77], ["P", 0.0, 2.78, -2.77], ["P", 0.0, -2.77, 2.77], ["P", 2.77, 0.01, 2.78], ["P", 2.77, 2.78, 0.01], ["P", 0.0, 2.78, 2.78]]}}}, "notes": {"on all the methods": ["Charges from +4 to −2 were calculated, in a supercell of 48 atoms whose images lie 9.5 Å apart. There, at one mean-value k-point, away from Γ, VASP relaxed 39 defect structures with PBEsol, and then, with r²SCAN, the best at each charge that the defect held. A relaxation stops, often at its first step in the second functional, once it is predicted to gain under 4 meV more in the first or 8 meV in the second (16 after its first step), and that gain is counted. One that runs out of steps may have up to 50 meV left. The size correction (after Kumagai and Oba) uses a static permittivity of 10.9. Of the structures in PBEsol, 8 began from random distortions, at charges of +1 and 0. Where PBEsol left other forms near the best there, the lowest few were relaxed in r²SCAN too. That stage found no clearly lower state that is counted.", "An electron that might trap itself beside it wasn't sought.", "Only the nearest neighbours are listed, so longer bonds may be left out.", "Every value leaves out spin–orbit coupling, which in r²SCAN narrows the host's gap by 0.02 eV (1%).", "The host was relaxed with its symmetry kept. On a coarser k-mesh that both codes took, VASP's gap with the supercell's PAW files differs from our DFT code's in HSE06 by +0.000 eV (+0.0%), and in DD-RSH-CAM by +0.007 eV (+0.3%).", "DD-RSH-CAM's share of exact exchange comes from the electronic permittivity in r²SCAN, and wasn't made self-consistent. Fitted to the screening in the random-phase approximation on r²SCAN's bands, its inverse range is 1.25 Å⁻¹.", "The search can still miss a lower structure. In 91 settled defects of a random sample, twelve further random starting structures at each charge that they held lowered the least energy at some Fermi level by over 0.1 eV in 11, in r²SCAN's first supercell. The median of those falls was 0.4 eV (17% of the gap), and the largest 1.9 eV. Counting unstable charges too, 27 of 424 states fell by over 0.1 eV. This record's values include no such further random structures.", "To scale any error here, 0.1 eV is 4.4% of this crystal's gap in HSE06. The tests and other runs of ours that the methods' notes cite mostly used earlier builds of the programs."], "on r²SCAN": ["Aligned by the mean electrostatic potential, HSE06's valence-band top lies 0.26 eV below r²SCAN's, and its conduction-band bottom 0.14 eV above r²SCAN's, whose gap is 1.89 eV with the supercell's settings. Unless it is said below, a deep level stays put while those edges move, so its depth changes by that edge's shift.", "With r²SCAN, VASP also relaxed the states that are stable or nearly so in a larger supercell, of 96 atoms whose images lie 13.4 Å apart, and corrected them likewise. That changed their energies by 0.00 eV at 0. The results include those changes, while the structures are the first cell's. Any other charge takes the change of the nearest one that was repeated. Counting from the valence-band top, the first cell alone gave no level in the gap.", "The defect is neutral at every Fermi level, with no level in the gap. No positive state was found to be stable in the gap (though the crossing (+1/0) lies only 0.48 eV inside the valence band).", "At a charge of 0, it has 3 Ga at 2.55 Å and 1 Al at 2.58 Å, where P had 3 Ga at 2.36 Å and 1 Al at 2.36 Å.", "These energies put the crystal 3 meV per atom above its competing phases of other formulas, which is within the functional's error, so it is taken as level with them, which narrows the chemical potentials' range or fixes them.", "With the Fermi level at the valence-band top, the formation energy is 3.85 eV at a charge of +4 and 1.93 eV at +2. By these runs those charges are never stable, and in a larger cell the defect may not keep them.", "At a charge of +1, where it isn't stable, the last carriers may be the band's own, which only so small a cell holds near the defect.", "The chemical potentials rest on energies at 0 K in r²SCAN, by our DFT code, of the elements, the host and any competing phases, each relaxed within its symmetry and searched for lower magnetic states in small cells. Those phases were picked from lists of known and predicted crystals by earlier calculations and learned potentials' estimates, so one may have been missed. Unmeasured cells that seem to be only the host with a little of the guest weren't counted.", "The formation energy depends only on the difference between the two chemical potentials, and other pairs may give the same."], "on HSE06": ["Our DFT code then relaxed the perfect cell and four of the defect's structures in HSE06, on the same lattice. The perfect cell's atoms hardly moved. The valence-band top and the gap of 2.29 eV are HSE06's by our DFT code for the crystal's own cell, whose atoms were relaxed likewise, but on a k-mesh and with its symmetry kept. That hardly changed the gap.", "At each structure's end our DFT code searched for a lower electronic state, with the net spin free. The atoms were held in that search, so it can miss a state that is lower only once they have moved. For the states that count it found none more than 0.03 eV lower.", "With r²SCAN, VASP also relaxed the states that are stable or nearly so in a larger supercell, of 96 atoms whose images lie 13.4 Å apart, and corrected them likewise. That changed their energies by 0.00 eV at 0. HSE06 wasn't run in that cell, and its energies at those charges are given the same changes. Any other charge takes the change of the nearest one that was repeated.", "The defect is neutral at every Fermi level, with no level found in the gap. No positive state was found to be stable in the gap (though the crossing (+1/0) lies only 0.36 eV inside the valence band). No negative state was found to be stable in the gap.", "Counting from the valence-band top, the study from r²SCAN's energies, in the same gap, has no level in the gap.", "At a charge of 0, it has 3 Ga at 2.55 Å and 1 Al at 2.58 Å, where P had 3 Ga at 2.36 Å and 1 Al at 2.36 Å.", "The defect's own relaxation in HSE06 gained 0.19 eV at +4, 0.03 eV at +2, 0.01 eV at +1 and 0.00 eV at 0."], "on DD-RSH-CAM": ["Our DFT code then relaxed the perfect cell and four of the defect's structures in DD-RSH-CAM, on the same lattice. The perfect cell's atoms moved by up to 0.01 Å, which gained 0.01 eV, and the defect's structures were given the same moves beforehand. The valence-band top and the gap of 2.38 eV are DD-RSH-CAM's by our DFT code for the crystal's own cell, whose atoms were relaxed likewise, but on a k-mesh and with its symmetry kept. That widened the gap by 0.01 eV. DD-RSH-CAM's share of exact exchange falls from 100% at short range to 11% at long range, which is the inverse of the crystal's electronic permittivity, and is half way between at 0.4 Å.", "At each structure's end our DFT code searched for a lower electronic state, with the net spin free. The atoms were held in that search, so it can miss a state that is lower only once they have moved. For the states that count it found none more than 0.03 eV lower.", "With r²SCAN, VASP also relaxed the states that are stable or nearly so in a larger supercell, of 96 atoms whose images lie 13.4 Å apart, and corrected them likewise. That changed their energies by 0.00 eV at 0. DD-RSH-CAM wasn't run in that cell, and its energies at those charges are given the same changes. Any other charge takes the change of the nearest one that was repeated.", "The defect is neutral at every Fermi level, with no level found in the gap. No positive state was found to be stable in the gap (though the crossing (+1/0) lies only 0.25 eV inside the valence band). No negative state was found to be stable in the gap.", "Counting from the valence-band top, the study from r²SCAN's energies, in HSE06's gap of 2.3 eV, has no level in the gap.", "At a charge of 0, it has 3 Ga at 2.56 Å and 1 Al at 2.57 Å, where P had 1 Al at 2.35 Å and 3 Ga at 2.37 Å.", "The defect's own relaxation in DD-RSH-CAM gained 0.14 eV at +4, 0.02 eV at +2, 0.01 eV at +1 and 0.00 eV at 0."]}, "run_times": ["HSE06 single point, with a search for lower states, in our DFT code (48 atoms): 96 s on 8 vCPUs (AMD EPYC).", "HSE06 relaxation, with a search for lower states, in our DFT code, 5 runs (48 atoms): 35 to 887 s each on 8 vCPUs (AMD EPYC, Intel Xeon).", "HSE06 band edges of the host in our DFT code (8 atoms): 6 s on 16 vCPUs (AMD EPYC).", "HSE06 relaxation of the host's own cell in our DFT code (8 atoms): 9 s on 8 vCPUs (AMD EPYC).", "HSE06 band edges of the host in our DFT code (8 atoms): 7 s on 8 vCPUs (AMD EPYC).", "DD-RSH-CAM single point, with a search for lower states, in our DFT code (48 atoms): 88 s on 8 vCPUs (AMD EPYC).", "DD-RSH-CAM relaxation, with a search for lower states, in our DFT code, 5 runs (48 atoms): 55 to 2,543 s each on 8 vCPUs (AMD EPYC, Intel Xeon).", "DD-RSH-CAM band edges of the host in our DFT code (8 atoms): 7 s on 16 vCPUs (AMD EPYC).", "DD-RSH-CAM relaxation of the host's own cell in our DFT code (8 atoms): 35 s on 8 vCPUs (Intel Xeon).", "DD-RSH-CAM band edges of the host in our DFT code (8 atoms): 15 s on 8 vCPUs (AMD EPYC).", "HSE06 single point of a reference in our DFT code, 2 runs (2 to 4 atoms): 9 to 18 s each on 8 vCPUs (AMD EPYC).", "r²SCAN single point, with a search for lower states, in our DFT code, 2 runs (48 atoms): 35 to 74 s each on 8 vCPUs (Intel Xeon).", "r²SCAN single point of a reference in our DFT code, 2 runs (2 to 4 atoms): 3 to 6 s each on 8 vCPUs (AMD EPYC, Intel Xeon)."]}